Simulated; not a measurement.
{"formula": "Y2ScN3", "space_group": "P-3m1", "property": "point defect", "of": {"defect": "interstitial H"}, "method": {"name": "HSE06 supercell at one k-point, with the atoms held where r²SCAN left them after a search in PBEsol, and corrected for its size", "program": "VASP 6.6.1, with our DFT code for the band gap and the permittivities, and pydefect 0.10.1 for the correction", "known_error": "Hydrogen's levels were 0.09 eV from measured ones on average in eight semiconductors."}, "notes": ["Charges from +1 to −1 were calculated, in a supercell of 54 atoms whose images lie 10.1 Å apart. There, at one mean-value k-point, away from Γ, VASP relaxed twelve defect structures with PBEsol, and then, with r²SCAN, the best at each charge that the defect held. A relaxation stops, often at its first step in the second functional, once it is predicted to gain under 4 meV more in the first or 8 meV in the second, and that gain is counted. One that runs out of steps may have up to 50 meV left. The size correction (after Kumagai and Oba) uses a static permittivity of 67 to 70 by axis.", "Only its likeliest places were calculated, so a lower one may have been missed. Only the nearest neighbours are listed, so longer bonds may be left out.", "A shallow level's depth isn't the hybrid's own, since the model takes its mass and permittivity from the study in r²SCAN."], "caution": "Some of these results are doubtful; see the notes after them.", "values": {"host_band_gap_eV": 0.99, "stable_charges": [1, 0], "transition_levels": [{"charges": "+1/0", "above_valence_band_eV": 0.99, "below_conduction_band_eV": 0.0, "kind": "shallow donor"}]}, "structure": {"cell": {"a": 3.373, "c": 8.256}, "sites": [["Y", "2d", "1/3", "2/3", 0.3266], ["Sc", "1a", 0, 0, 0], ["N", "1b", 0, 0, 0.5], ["N", "2d", "1/3", "2/3", 0.8458]], "relaxed_in": "r²SCAN", "starting_structure": "a calculated one from the Open Quantum Materials Database"}, "ground_state": {"method": "r²SCAN", "program": "our DFT code", "energy_above_hull_meV_per_atom": 51, "magnetic_order": "none"}, "notes_on_the_results": {"notes": ["VASP then ran HSE06 on two of the defect's structures and on the perfect cell, with the atoms held. Those are the states that were stable in r²SCAN or might become so, and the hybrid hasn't tested any other charge. The valence-band top is the perfect cell's highest level, moved by r²SCAN's step from its k-point to the true top, and the gap of 1.0 eV is HSE06's by our DFT code.", "As the Fermi level rises through the gap, the defect's charge goes from +1 to 0. (+1/0) is shallow: no deeper state of its electron was found, and a hydrogen-like model with a calculated band mass of 0.24 free-electron masses binds it by under 0.01 eV. No negative state was found to be stable in the gap.", "Counting from the valence-band top, the study from r²SCAN's energies, in the same gap, has (+1/0) shallow, under 0.01 eV from the conduction-band bottom by a hydrogen-like model.", "At a charge of +1, it has 1 N at 1.02 Å.", "In HSE06 some of the charge is in a band at a charge of 0, so that state is left out.", "These further numbers aren't settled. A state at a charge of 0 isn't counted, since some of the charge is in a band. If it is counted, then by HSE06's own states, at +1 and 0, (+1/0) lies 1.07 eV inside the conduction band. The energy of so spread an electron depends on the cell. At its one k-point, the perfect crystal's lowest empty level lies 1.36 eV above the conduction-band bottom, and the electron gains up to 0.18 eV by exchange with itself.", "The remaining notes are on the crystal's structure and ground state.", "In r²SCAN, a gap as narrow as this crystal's is often half the real one, or less."]}, "run_times": {"this_property": ["Our DFT code, r²SCAN single point (6 atoms, 144 k-points): 4 s on 4 vCPUs (Intel Xeon 6975P-C).", "Our DFT code, HSE06 single point with band energies (6 atoms, 243 k-points, bands at 1 k-point): 21 s on 16 vCPUs (AMD EPYC).", "Our DFT code, r²SCAN single point with band energies (6 atoms, 243 k-points, bands at 4 k-points): 7 s on 4 vCPUs (Intel Xeon Platinum 8488C).", "Our DFT code, r²SCAN DFPT Γ-point phonons, permittivity and Born charges with their ground state (6 atoms, 243 k-points, 1,125-point k-mesh for the density and further k-points of its own for the field's response): 87 s on 4 vCPUs (AMD EPYC 9R45).", "pydefect, finite-size charge corrections, 13 runs: 1 to 2 s each on 4 vCPUs (AMD EPYC), summing to 23 s.", "Its runs, timed or not, include those on the perfect crystal, and the semilocal search for the defect's structures."]}}